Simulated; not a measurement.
{"formula": "Ti8ON7", "space_group": "Fm-3m", "property": "Bader charges", "method": {"name": "r²SCAN, with Bader's analysis of the density", "program": "our DFT code", "known_error": "In our tests on over 100 crystals, our DFT code's and VASP's mean charges of an element differed by 0.01 e in the median, and by about 0.3 e at most, in perchlorates, where our DFT code's match a calculation with all the electrons."}, "notes": ["Sites are numbered by element in the order of the structure's list, and are given only where an element's atoms differ by 0.05 e or more.", "A Bader charge is not an oxidation state: in a salt it's usually smaller, and in an alloy it also counts how the atoms share the space.", "Our own script averages the atoms' charges, and gives any maximum of the density on a bond between two like atoms of a non-metal or metalloid to those atoms.", "Electrons between the atoms, as in an electride, count as an atom's unless the density has a maximum there."], "structure": {"cell": {"a": 8.483}, "sites": [["Ti", "8c", 0.25, 0.25, 0.25], ["Ti", "24e", 0.2612, 0, 0], ["O", "4a", 0, 0, 0], ["N", "4b", 0.5, 0.5, 0.5], ["N", "24d", 0, 0.25, 0.25]], "relaxed_in": "r²SCAN", "starting_structure": "an ordered model of a disordered alloy, made by putting other elements into a structure from the Materials Project or the Crystallography Open Database and relaxing it with the learned potential PET-OMat"}, "values": {"mean_charges_e": {"Ti": 1.8, "O": -1.45, "N": -1.85}, "charges_of_unlike_sites_e": {"Ti1": 1.84, "Ti2": 1.79, "N1": -1.93, "N2": -1.84}, "mean_basin_volumes_Å3": {"Ti": 7.8, "O": 11.1, "N": 11.3}}, "ground_state": {"method": "r²SCAN", "program": "our DFT code", "energy_above_hull_meV_per_atom": 2, "magnetic_order": "none"}, "run_times": {"this_property": ["Our DFT code, r²SCAN single point with Bader charges (16 atoms, 11×11×11 k-mesh): 19 s on 4 vCPUs (AMD EPYC)."]}}